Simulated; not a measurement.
{"material": "amorphous B₅₅Si₂₄N₂₁ at 2.446 g/cm³", "nominal_atomic_percent": {"B": 55.0, "N": 21.0, "Si": 24.0}, "how_its_cells_were_made": "Learned potentials (NEPs) cooled 6 melts of about 100 atoms (starting temperature 3100 to 3600 K) at 6.8 to 29 K/ps, at the stated density. Of several coolings of each, the amorphous one of lowest energy was annealed by the learned potential PET-MAD. The amorphous ones were 6 from NEP89. VASP, in r²SCAN+rVV10 without spin, then relaxed each glass's atoms at 0 K. Springs hindered gas molecules from forming while it was hot. The density is an input. So fast a quench leaves far more dangling bonds than a real film has, and the composition may really crystallise or unmix.", "caution": "Some of these results are doubtful; see the notes after them.", "cell": "Number 5 of 6. One cell's values scatter about the glass's.", "atoms_in_the_cell": {"B": 55, "N": 21, "Si": 24}, "structure": {"method": "A learned potential's quench, last relaxed in r²SCAN+rVV10 by our DFT code.", "cubic_cell_side_angstrom": 10.199, "positions_angstrom": {"B": [[6.71, 3.17, 1.24], [6.76, 6.81, 7.75], [0.68, 1.64, 9.89], [6.95, 7.47, 1.79], [8.38, 3.04, 0.69], [5.08, 1.81, 6.21], [0.97, 0.06, 9.36], [9.52, 6.35, 7.66], [4.3, 8.49, 1.21], [1.98, 2.64, 0.53], [9.02, 10.07, 7.3], [2.68, 1.37, 6.13], [10.19, 8.86, 1.97], [6.38, 3.59, 7.49], [1.21, 10.17, 2.07], [0.84, 1.57, 1.48], [2.71, 6.03, 1.7], [3.41, 7.44, 2.5], [5.76, 9.66, 5.45], [5.03, 3.69, 0.8], [3.93, 4.94, 1.1], [6.02, 8.1, 8.59], [3.2, 6.09, 10.08], [4.29, 5.93, 2.49], [1.99, 0.61, 0.47], [5.52, 2.31, 0.03], [5.31, 0.94, 9.42], [9.38, 1.65, 0.75], [5.99, 7.79, 0.38], [8.46, 9.65, 4.87], [6.86, 10.09, 4.23], [9.65, 5.8, 1.08], [0.56, 9.19, 3.54], [6.45, 6.47, 9.46], [8.74, 4.19, 6.7], [2.46, 6.77, 6.85], [8.22, 6.41, 2.28], [4.02, 7.77, 9.83], [7.16, 1.51, 4.17], [4.95, 7.52, 6.63], [5.0, 5.03, 6.76], [9.62, 7.31, 1.72], [3.44, 3.12, 1.18], [7.38, 2.51, 5.48], [9.35, 4.37, 0.11], [1.27, 2.73, 4.54], [3.27, 3.67, 5.65], [9.48, 0.47, 9.63], [5.27, 7.34, 2.1], [0.41, 0.46, 5.5], [7.08, 9.04, 0.93], [2.79, 7.59, 0.82], [4.22, 8.29, 8.28], [1.28, 0.3, 7.77], [8.78, 6.16, 3.89]], "N": [[3.61, 7.53, 7.12], [8.49, 0.08, 8.63], [8.1, 6.8, 5.01], [7.7, 4.14, 7.73], [9.88, 9.93, 4.5], [0.12, 0.43, 6.89], [1.82, 6.79, 5.55], [5.85, 6.22, 6.67], [6.29, 2.63, 6.42], [1.62, 1.26, 5.07], [1.86, 3.87, 5.37], [9.84, 5.17, 6.78], [2.61, 0.57, 7.28], [8.33, 9.27, 6.31], [3.75, 2.33, 5.93], [10.07, 5.27, 4.0], [5.08, 4.22, 7.98], [5.56, 8.23, 5.52], [4.26, 4.74, 5.58], [8.53, 3.4, 5.53], [5.13, 0.36, 6.38]], "Si": [[1.87, 5.65, 8.62], [0.91, 5.21, 2.33], [1.15, 8.67, 0.28], [4.02, 1.66, 2.67], [2.54, 0.14, 3.83], [2.2, 8.01, 4.17], [8.7, 9.98, 1.39], [5.92, 2.89, 3.23], [4.06, 0.33, 0.75], [0.88, 5.32, 5.5], [8.09, 5.4, 8.87], [0.02, 6.88, 9.53], [6.85, 9.81, 9.25], [4.99, 5.14, 9.47], [9.54, 3.36, 4.11], [4.22, 0.07, 7.89], [6.13, 9.27, 2.61], [6.37, 6.77, 4.99], [0.81, 3.65, 9.4], [7.63, 4.96, 1.02], [5.11, 5.05, 4.04], [8.36, 7.59, 6.63], [1.78, 3.04, 2.56], [8.26, 2.08, 2.5]]}}, "density": {"method": "It's an input.", "g_per_cm3": 2.45}, "pressure": {"method": "The static pressure at that density, in r²SCAN+rVV10 by our DFT code.", "known_error": "It was within 1.5 GPa of VASP's in 19 films. It depends on the quench, and isn't a prediction of a deposited film's stress.", "gpa": -1.7}, "thermal_conductivity": {"method": "Calculated by the harmonic theory of Allen and Feldman, in r²SCAN+rVV10 without spin, by our plane-wave PAW DFT code. That relaxed the cell's atoms again at its volume, to 0.003 eV/Å, and found its force constants by perturbation theory, at 500 eV and the k-point (¼, ¼, ¼). They were interpolated to 4×4×4 wavevectors. The long-ranged forces of the Born charges are left out in this cell, where the filled and empty levels at that k-point, which may be a defect's, lie within 0.5 eV, and the levels there are smeared by 0.05 eV. A mode's diffusivity sums its couplings to the others by the heat flux, and we gave that sum's delta function a Gaussian's standard deviation of 1.8 meV, which is four spacings of the lower half of the modes. The modes have Bose–Einstein statistics, and the structure is frozen at every temperature. Anharmonicity, the long free paths of sound waves, any electrons' heat and a film's interfaces are left out.", "known_error": "It failed its check, and can read far too low. For 17 films of silicon nitride, silicon and carbon at room temperature, it gave a median 0.7 of the measured value, and 0.4 to 1.0 for eight in ten. It told them apart no better than one constant does. Hydrogenated silicon came out at a third of the measured value, and a bulk diamond-like carbon at under a tenth. Three carbon films read 0.8 to 1.5 at room temperature, and 0.4 to 0.9 at 100 K.", "cautions": ["Some of these results are doubtful; see the notes after them."], "at_300_k_w_per_m_k": 1.05, "along_x_y_and_z_at_300_k_w_per_m_k": [1.07, 1.06, 1.01], "by_temperature_w_per_m_k": {"100 K": 0.425, "150 K": 0.657, "200 K": 0.83, "250 K": 0.956, "300 K": 1.05, "400 K": 1.16, "500 K": 1.23, "600 K": 1.27}, "notes_on_the_results": {"cautions": ["In this cell, halving or doubling the Gaussian changes the value at 100 K by 16%."]}}, "notes_on_the_results": {"caution": ["Some or all of this glass's cells have partly unmixed, into domains about as wide as a cell. So the values can depend on the cell's size, and needn't be a uniform glass's."]}, "run_times": ["r²SCAN+rVV10 relaxation, perturbation theory and Allen–Feldman sums in our DFT code (100 atoms): 423 s on 16 vCPUs (AMD EPYC)."]}